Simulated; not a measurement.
{"formula": "Sr2Zr7O16", "space_group": "R-3", "property": "point defect", "of": {"defect": "Zr on Sr's site"}, "method": {"name": "r²SCAN supercell at one k-point, searched from several starting structures in PBEsol, corrected for its size, and set against HSE06's band edges", "program": "VASP 6.6.1, with our DFT code for the band edges and the permittivity, and pydefect 0.10.1 for the correction"}, "notes": ["Charges from +2 to −4 were calculated, in a supercell of 75 atoms whose images lie 9.7 Å apart. There, at one mean-value k-point, away from Γ, VASP relaxed 27 defect structures with PBEsol, and then, with r²SCAN, the best at each charge that the defect held. A relaxation stops, often at its first step in the second functional, once it is predicted to gain under 4 meV more in the first or 8 meV in the second, and that gain is counted. One that runs out of steps may have up to 50 meV left. The size correction (after Kumagai and Oba) uses a static permittivity of 20 to 22 by axis.", "Where Zr has a partly filled d or f shell, its levels are less sure, since r²SCAN misplaces such a shell.", "Each charge's spin was chosen at a k-point that splits degenerate levels, and in PBEsol unless another came close there, so a higher one may be the true one. Only the nearest neighbours are listed, so longer bonds may be left out. HSE06 often makes so wide a gap too narrow, by a few tenths of an eV or, in the widest, by over 2 eV, so levels may lie further from one edge or both than is given, and one just inside the true gap may be missed. The edges' error also passes into the formation energies of charged states, and of those with a shallow or localised carrier.", "The remaining notes are on the crystal's structure and ground state.", "The gap in r²SCAN is typically 20 to 30% too narrow, by our tests."], "caution": "Some of these results are doubtful; see the notes after them.", "values": {"host_band_gap_eV": 5.67, "stable_charges": [2, 0], "further_charges_may_be_stable": true, "transition_levels": [{"charges": "+2/0", "above_valence_band_eV": 4.29, "below_conduction_band_eV": 1.38}], "formation_energy_with_fermi_level_at_valence_band_top_eV": {"+2": -7.22, "0": 1.36}, "formation_energy_with_fermi_level_in_mid_gap_eV": -1.55, "growth_for_these_energies": {"favours_the_defect": "most", "chemical_potentials_from_elements_at_0_K_eV": {"Zr": -0.4, "Sr": -1.39}, "in_equilibrium_with": ["solid ZrO₂ from the Materials Project", "solid ZrO (structure by analogy)"]}, "opposite_growth": {"chemical_potentials_from_elements_at_0_K_eV": {"Zr": -9.05, "Sr": -5.61}, "in_equilibrium_with": ["O₂ gas at 1000 K and 1 bar", "solid SrZrO₃ from the Materials Project"], "adds_to_formation_energy_eV": 4.44}}, "structure": {"cell": {"a": 6.417, "c": 26.833}, "sites": [["Sr", "6c", 0, 0, 0.3335], ["Zr", "3a", 0, 0, 0], ["Zr", "18f", 0.0015, 0.3715, 0.885], ["O", "6c", 0, 0, 0.2367], ["O", "6c", 0, 0, 0.4283], ["O", "18f", 0.0057, 0.2802, 0.9577], ["O", "18f", 0.0135, 0.2898, 0.1367]], "relaxed_in": "r²SCAN", "starting_structure": "a calculated one from the Materials Project"}, "ground_state": {"method": "r²SCAN", "program": "our DFT code", "energy_above_hull_meV_per_atom": 0, "magnetic_order": "none"}, "notes_on_the_results": {"notes": ["Aligned by the mean electrostatic potential, HSE06's valence-band top lies 0.72 eV below r²SCAN's, and its conduction-band bottom 0.38 eV above r²SCAN's, whose gap is 4.57 eV with the supercell's settings. Unless it is said below, a deep level stays put while those edges move, so its depth changes by that edge's shift.", "The level (+2/0) takes more than one electron at once, but there the charge +1 lies 0.03 eV higher with its electron self-trapped (and its self-interaction taken out), so near that a negative U isn't shown.", "At a charge of +2, it has 7 O at 2.18 to 2.28 Å, where Sr had 8 O at 2.54 to 2.62 Å (of which 1 O is now 3.10 Å away). At a charge of 0, it has 7 O at 2.12 to 2.47 Å, where Sr had 8 O at 2.54 to 2.62 Å (of which 1 O is now 2.84 Å away). At a charge of −2, it has 8 O at 2.10 to 2.76 Å, where Sr had 8 O at 2.54 to 2.62 Å. At a charge of −4, it has 8 O at 2.05 to 2.79 Å, where Sr had 8 O at 2.54 to 2.62 Å.", "The following capture's numbers are only for information, and aren't settled, since one of its two states is never stable. At a charge of +1 the defect can capture a hole from the valence-band top, which frees 4.32 eV. The atoms then move, by 2.3 amu^½ Å in mass-weighted distance, and give 1.03 eV to phonons, so the emission peaks at 3.29 eV. Of that relaxation, 0.38 eV is the correction for the cell's size, mostly for the ions' polarisation beyond it. The motion and its forces are only those within the cell. By the forces that set off that motion, the phonons' mean energy is 59 meV, and so the Huang–Rhys factor is 17. That makes the band 0.58 eV wide at half its height in the cold, and 0.64 eV at 300 K. The two states' parabolas cross 2.6 eV up, which is the classical barrier to capture without light. Any error in HSE06's gap passes into these energies. This capture is at the level (+2/+1), 4.32 eV above the valence-band top and 1.35 eV below the conduction-band bottom. That isn't among the levels above, since the state at a charge of +1 misses being stable by 0.03 eV where it comes nearest. In that state the electron traps itself. 81% of its orbital is on one Zr. The Zr's 7 bonds to O, of 2.18 to 2.28 Å, lengthen by between 0.02 and 0.21 Å.", "At a charge of −2, but for the move of the conduction-band bottom to HSE06's, electrons are bound hardly more deeply than in the perfect crystal, if at all, and may lie on the host. So that charge isn't counted. At a charge of −4, but for the move of the conduction-band bottom to HSE06's, electrons are bound hardly more deeply than in the perfect crystal, if at all, and may lie on the host. So that charge isn't counted. Whether a charge more negative than 0 is stable isn't known, since that turns on an energy that this method can't give.", "These numbers aren't settled, and are only for information. With the Fermi level at the valence-band top, the formation energy came out at 6.21 eV at a charge of −1, 10.70 eV at −2, 15.83 eV at −3 and 20.60 eV at −4. Counted from the valence-band top, the runs put the level (0/−2) at 4.67 eV and the level (−2/−4) at 4.95 eV.", "With the Fermi level at the valence-band top, the formation energy is −2.90 eV at a charge of +1. By these runs that charge is never stable.", "O₂ is taken as no richer than at 1000 K and 1 bar, and all else is at 0 K. With the Fermi level less than 3.61 eV above the valence-band top its energy is below zero, so it would form until it had pushed the Fermi level back."], "on_the_method": {"known_error": "This sort of defect wasn't checked systematically, but donors' levels deeper than 0.1 eV were 0.4 eV from measured ones on average, and anion vacancies' 0.6 eV; formation energies were 0.5 eV off for Schottky and Frenkel pairs, nearly all in halides, and a like calculation of neutral oxygen vacancies was 0.8 eV off."}}, "run_times": {"this_property": ["Our DFT code, r²SCAN single point (25 atoms, 32 k-points): 5 s on 4 vCPUs (AMD EPYC 9R45).", "Our DFT code, HSE06 single point with band energies (25 atoms, 25 k-points, bands at 3 k-points): 96 s on 16 vCPUs (AMD EPYC).", "Our DFT code, r²SCAN single point with band energies (25 atoms, 81 k-points, bands at 4 k-points): 15 s on 4 vCPUs (Intel Xeon 6975P-C).", "Our DFT code, r²SCAN DFPT Γ-point phonons, permittivity and Born charges with their ground state (25 atoms, 32 k-points, further k-points of its own for the field's response): 51 s on 16 vCPUs (AMD EPYC).", "pydefect, finite-size charge corrections, 36 runs: 2 to 5 s each on 4 vCPUs (AMD EPYC), summing to 87 s.", "Its runs, timed or not, include those on the perfect crystal, and any on an element, but not those behind its hull of competing phases."]}}